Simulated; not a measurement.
{"formula": "Nd2Ir2O7", "space_group": "Fd-3m", "property": "relaxed structure and formation energy", "method": {"name": "r²SCAN", "program": "our DFT code", "known_error": "On compounds of trivalent lanthanides with 4f in the core in our tests, it missed measured volumes by 1.5% and five formation enthalpies by 0.1 eV per atom on average. Its competing phases and elements may have used any of our builds. Put on one zero, their energies agreed within 0.13 meV per atom in nine of ten, but about one magnetic run in fifty ended in another state."}, "notes": ["A learned potential took the relaxation's first steps, and DFT finished it. No distortion of lower symmetry was looked for, except any that an order of spins or orbitals brings, so the crystal may be unstable against one.", "The values with spin–orbit coupling rest on a further run, with no atom moved and the spins started along c. All the others leave it out. In our tests on six compounds, our DFT code and VASP differed by 0.01 eV per atom on average in the coupling's effect on the formation energy. The coupling's change in the states at the Fermi level is from a coarse mesh of k-points, which in our tests left it up to 0.06 per eV per atom off.", "The hull is built from a list of measured and predicted phases of these elements, in the same method. Most of those were relaxed by a learned potential and then loosely by DFT, which in a few left the potential's cell as it was.", "The states at the Fermi level are averaged over about 0.1 eV.", "A label such as O1 counts that element's sites, in the structure's order.", "The formation energy is relative to double hcp Nd, fcc Ir and O₂ molecules.", "Our list of phases has no other structure of this formula, so none was compared.", "Nd is calculated as trivalent, with its 4f electrons held in the core, so their moment and levels are left out. Its PAW file is pslibrary's, regenerated with an added f projector that was set by agreement with VASP.", "Without a U, r²SCAN can turn an insulating oxide or halide with moments into a metal.", "Its values with spin–orbit coupling are our DFT code's without it, plus the changes that VASP finds in r²SCAN, since our DFT code can't add it with our PAW files that hold 4f electrons in the core.", "The magnetic orders were compared without spin–orbit coupling, which is strong on Ir, and can change which is lowest.", "r²SCAN can give a metal moments that are too large, or that the real one lacks, and can choose the wrong order."], "caution": "Some of these results are doubtful; see the notes after them.", "structure": {"origin_choice": 2, "cell": {"a": 10.39}, "sites": [["Nd", "16c", 0, 0, 0], ["Ir", "16d", 0.5, 0.5, 0.5], ["O", "8a", 0.125, 0.125, 0.125], ["O", "48f", 0.4187, 0.125, 0.125]], "relaxed_in": "r²SCAN", "before_relaxation": {"source": "a calculated one from the Materials Project", "space_group": "Fd-3m", "origin_choice": 2, "cell": {"a": 10.41}, "sites": [["Nd", "16c", 0, 0, 0], ["Ir", "16d", 0.5, 0.5, 0.5], ["O", "8a", 0.125, 0.125, 0.125], ["O", "48f", 0.4177, 0.125, 0.125]]}}, "values": {"formation_energy_eV_per_atom": -2.193, "energy_above_hull_meV_per_atom": 0, "band_gap_eV": 0.0, "states_at_fermi_level_per_eV_per_atom": 0.2, "unenhanced_sommerfeld_coefficient_mJ_per_K2_per_mol_of_atoms": 0.47, "density_g_per_cm3": 9.3, "volume_Å3_per_atom": 12.75, "magnetic_order_without_4f_moments": "antiferromagnetic", "kind_of_order_is_decided_in_this_method": true, "net_moment_without_4f_moments_μB_per_formula_unit": 0.0, "formation_energy_with_spin_orbit_eV_per_atom": -2.208, "band_gap_with_spin_orbit_eV": 0.0, "states_at_fermi_level_with_spin_orbit_per_eV_per_atom": 0.33, "dimensions_of_bonding": 3, "is_polar": false, "nearest_neighbours_Å": {"Ir–O": 2.02, "Nd–O": 2.25}, "neighbours": {"Nd": "8 O (2 at 2.25 and 6 at 2.54 Å, the nearest two 180° apart)", "Ir": "6 O at 2.02 Å [IrO₆ octahedron, angles 83 to 97°]", "O1": "4 Nd at 2.25 Å", "O2": "2 Ir at 2.02 Å (131° apart) and 2 Nd at 2.54 Å"}, "shortest_distances_of_other_pairs_Å": {"Nd–Nd": 3.67, "Nd–Ir": 3.67, "Ir–Ir": 3.67}, "lowest_mixture_of_other_formulas": [{"formula": "Nd5Ir2O12", "space_group": "C2/m", "share_of_atoms": 0.691, "formation_energy_eV_per_atom": -2.76, "structure_is_from": "Alexandria"}, {"formula": "IrO2", "space_group": "P4_2/mnm", "share_of_atoms": 0.3, "formation_energy_eV_per_atom": -0.949, "structure_is_from": "the Materials Project"}, {"formula": "Ir", "share_of_atoms": 0.009}], "energy_above_that_mixture_meV_per_atom": -1}, "measured": ["The measured band gap is 0.045 eV, below its metal–insulator transition, at 5 K, from optical spectra, taken here to be of the form with space group Fd-3m (quoted by Kumar et al., arXiv:2406.18971, 2024). The calculation holds the 4f electrons of Nd in the core, and so leaves out their levels, which may set a measured gap.", "The measured magnetic order is antiferromagnetic, in an all-in/all-out pattern on both Nd and Ir, at 1.8 K, by neutron diffraction, on a powder (Guo et al., arXiv:1610.03968, 2016). The calculation holds the 4f electrons of Nd in the core, and so leaves out their moments.", "The measured ordered moment of its Ir atoms is 0.34 μB, at 1.8 K, by neutron diffraction, on a powder (Guo et al., arXiv:1610.03968, 2016).", "The measured Néel temperature of its Ir atoms is 33 K (quoted by Xu et al., arXiv:2302.00579, 2023).", "A measured gap includes the effects of vibrations and of spin–orbit coupling, which usually narrow it, and an optical one is lower again by the exciton's binding. Where the gap is indirect, a value that isn't said to be direct or indirect may be the lowest direct gap.", "A real order can be non-collinear, or repeat over a longer distance than any of the few arrangements that are calculated.", "An ordered moment that is measured by neutrons includes the orbital part, and in an antiferromagnet is lowered by zero-point fluctuations of the spins, while a calculated one is the spin within a sphere.", "Measured: band gap 0.04 eV (pyrochlore, 5 K, optical conductivity)."], "notes_on_the_results": {"notes": ["The relaxed crystal is itself among the listed phases, one from the Materials Project, and the Materials Project or the COD lists a sample in its space group.", "Formation energies here have false steps from one lanthanide to the next. In our tests against measurement, and relative to La₂O₃, the sesquioxides in plain r²SCAN are bound too weakly by 0.4 eV for each Pr, 0.25 for Nd and 0.1 for Sm, and too strongly for Tb to Tm. The steps are smaller in alloys. The energy above the hull mostly cancels these steps. These calculations overstate the lanthanides' contraction.", "The Ir ions lie on a symmetry axis and, by a rough count from the net moment, may have their d level partly filled, and no run started from a Jahn–Teller distortion that alternates from ion to ion. So r²SCAN could have missed a gap that needs such a distortion, or an order of the orbitals or charges.", "In its magnetic order, a distortion strains the crystal by up to 0.3%, which is averaged out in the structure that is given.", "Spin–orbit coupling takes its largest spin moment from 0.46 to 0.29 μB, as VASP has it in r²SCAN."]}, "run_times": {"relaxation_and_ground_state": ["The learned potential PET-OMat, first guess at the structure, which DFT may not use (22 atoms): 11 s on 4 vCPUs (AMD EPYC).", "Our DFT code, r²SCAN single point, 5 runs (22 atoms): from 11 s (5×5×5 k-mesh, light settings) to 19 s (5×5×5 k-mesh, spin-polarised, light settings) on 4 vCPUs (AMD EPYC), summing to 78 s.", "Our DFT code, r²SCAN single point, 12 runs (spin-polarised): from 10 s (22 atoms, 7×7×7 k-mesh) to 2.5 min (44 atoms, 196 k-points) on 16 vCPUs, summing to 10 min.", "Our DFT code, r²SCAN relaxation, 5 runs (spin-polarised, 5 steps): from 13 s (22 atoms, 5×5×5 k-mesh) to 66 s (44 atoms, 108 k-points) on 16 vCPUs, summing to 3.8 min.", "Our DFT code, r²SCAN single point, 3 runs (spin-polarised, light settings): from 69 s (22 atoms, 5×5×5 k-mesh) to 5.2 min (44 atoms, 64 k-points) on 16 vCPUs, summing to 10 min.", "Our DFT code, r²SCAN single point with band energies (44 atoms, 196 k-points, bands at 48 k-points, spin-polarised): 1.8 min on 16 vCPUs (Intel Xeon)."]}}